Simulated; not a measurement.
{"formula": "Nd2NiO4", "space_group": "Cmce", "property": "relaxed structure and formation energy", "method": {"name": "r²SCAN+U (U = 2.4 eV on Ni)", "program": "our DFT code", "known_error": "On oxides and halides with a U in our tests, it missed measured formation enthalpies by 0.03 eV per atom and volumes by 1% on average. Its competing phases and elements may have used one too. Put on one zero, their energies agreed within 0.13 meV per atom in nine of ten, but about one magnetic run in fifty ended in another state."}, "notes": ["A learned potential took the relaxation's first steps, and DFT finished it. No distortion of lower symmetry was looked for, except any that an order of spins or orbitals brings, so the crystal may be unstable against one.", "The hull is built from a list of measured and predicted phases of these elements, in the same method. Most of those were relaxed by a learned potential and then loosely by DFT, which in a few left the potential's cell as it was.", "The energies of the metals with a U, and of O₂, F₂ and Cl₂, each have a shift that is fitted to measured formation enthalpies.", "A label such as O1 counts that element's sites, in the structure's order.", "The formation energy is relative to double hcp Nd, Ni's fitted energy and O₂'s fitted energy.", "Nd is calculated as trivalent, with its 4f electrons held in the core, so their moment and levels are left out. Its PAW file is pslibrary's, regenerated with an added f projector that was set by agreement with VASP.", "Holding 4f in the core leaves false steps in formation energy from one lanthanide to the next. In our tests against measurement, and relative to La₂O₃, the sesquioxides in plain r²SCAN are bound too weakly by 0.4 eV for each Pr, 0.25 for Nd and 0.1 for Sm, and too strongly by up to 0.1 for Tb to Er and 0.2 for Tm. Gd's and Lu's, with 4f in the valence, are 0.15 and 0.2 too weak on that scale. The steps are smaller in alloys. The energy above the hull mostly cancels these steps. A frozen 4f shell overstates the lanthanides' contraction. In our r²SCAN tests against measured cells, insulators' volumes were typically 2% too large with Pr or Nd and 1 to 2% too small with Dy to Tm, against 0.5% too large with Y, La or Lu.", "In our tests on oxides of divalent Mn or Ni, the gap in r²SCAN with a U was mostly too narrow, by up to 1.8 eV.", "r²SCAN+U can choose the wrong magnetic order, or give one to a crystal that really has none."], "values": {"formation_energy_eV_per_atom": -2.971, "energy_above_hull_meV_per_atom": 28, "band_gap_eV": 2.75, "gap_is_direct": false, "least_direct_gap_eV": 3.36, "density_g_per_cm3": 7.44, "volume_Å3_per_atom": 13.11, "magnetic_order_without_4f_moments": "antiferromagnetic", "kind_of_order_is_decided_in_this_method": true, "net_moment_without_4f_moments_μB_per_formula_unit": 0.0, "dimensions_of_bonding": 3, "is_polar": false, "nearest_neighbours_Å": {"Ni–O": 1.96, "Nd–O": 2.3}, "neighbours": {"Nd": "8 O at 2.30 to 2.75 Å [1 more O at 3.32 Å]", "Ni": "6 O (4 at 1.96 and 2 at 2.20 Å) [NiO₆ octahedron, uneven bonds, angles 87 to 93°]", "O1": "2 Ni at 1.96 Å (167° apart) and 4 Nd (2 at 2.48 and 2 at 2.65 Å)", "O2": "1 Ni at 2.20 Å and 4 Nd (1 at 2.30, 1 at 2.41 and 2 at 2.75 Å)"}, "shortest_distances_of_other_pairs_Å": {"Nd–Ni": 3.16, "Nd–Nd": 3.32, "Ni–Ni": 3.89}, "lowest_mixture_of_other_formulas": [{"formula": "Nd2O3", "space_group": "Ia-3", "share_of_atoms": 0.714, "formation_energy_eV_per_atom": -3.705, "structure_is_from": "the Materials Project"}, {"formula": "NiO", "space_group": "Fm-3m", "share_of_atoms": 0.286, "formation_energy_eV_per_atom": -1.234, "structure_is_from": "the Materials Project"}], "energy_above_that_mixture_meV_per_atom": 28}, "measured": ["Measured at an unlisted temperature: a = 5.388 Å, b = 12.135 Å and c = 5.588 Å (Rodríguez-Carvajal et al., Europhysics Letters (EPL), 1990; COD 1006025). The relaxed volume is 0.5% larger. In the measured cell, the relaxed fractional coordinates put every atom within 0.02 Å of its measured place.", "The measured magnetic order of its Ni atoms is antiferromagnetic, by neutron diffraction, on a polycrystal (Rodríguez-Carvajal et al., Europhysics Letters (EPL), 1990).", "The measured Néel temperature of its Ni atoms is about 320 K, by neutron diffraction, on a polycrystal (Rodríguez-Carvajal et al., Europhysics Letters (EPL), 1990).", "A real order can be non-collinear, or repeat over a longer distance than any of the few arrangements that are calculated.", "Measured: volume 13.00 Å³/atom (diffraction)."], "structure": {"cell": {"a": 5.366, "b": 12.156, "c": 5.627}, "sites": [["Nd", "8f", 0, 0.1364, 0.4831], ["Ni", "4a", 0, 0, 0], ["O", "8e", 0.25, 0.4821, 0.25], ["O", "8f", 0, 0.1786, 0.0654]], "relaxed_in": "r²SCAN+U (U = 2.4 eV on Ni)", "before_relaxation": {"source": "a measured one from the Crystallography Open Database", "space_group": "Cmce", "cell": {"a": 5.388, "b": 12.135, "c": 5.588}, "sites": [["Nd", "8f", 0, 0.1368, 0.485], ["Ni", "4a", 0, 0, 0], ["O", "8e", 0.25, 0.4821, 0.25], ["O", "8f", 0, 0.1794, 0.063]]}}, "notes_on_the_results": {"notes": ["Through its 8 O, Nd shares faces with 3 Nd and 3 Ni, edges with 2 Nd and 1 Ni, and corners with 10 Nd and 1 Ni. Through its 6 O, Ni shares faces with 6 Nd, edges with 2 Nd, and corners with 2 Nd and 4 Ni (Ni–O–Ni 167°).", "Another structure of this formula, a measured one (COD 1006027) in space group P4_2/ncm, is level with the crystal, and has nearly the same volume.", "The relaxed crystal is itself among the listed phases, one from the Materials Project, and the Materials Project or the COD lists a sample in its space group.", "Occupations of the d shells' natural orbitals, out of 1 for each spin, with U = 2.4 eV on Ni: Ni, majority 1.00, 0.99 × 4 and minority 0.99 × 3, 0.22, 0.14.", "The band gap is indirect, from the zone-boundary point k = (0, 0, 0.5) to a point near k = (0, 0.67, 0). The least direct gap lies at the zone-boundary point k = (0, 1, 0.5). Here k is in the reciprocal axes of the conventional cell."]}, "run_times": {"relaxation_and_ground_state": ["The learned potential PET-OMat, first guess at the structure, which DFT may not use (14 atoms): 8 s on 4 vCPUs (Intel Xeon).", "Our DFT code, r²SCAN+U single point, 9 runs: from 7 s (14 atoms, 48 k-points, light settings) to 43 s (28 atoms, 24 k-points, spin-polarised, light settings) on 4 vCPUs (AMD EPYC), summing to 3.8 min.", "Our DFT code, r²SCAN+U single point, 3 runs (spin-polarised): from 13 s (14 atoms, 200 k-points) to 19 s (28 atoms, 24 k-points, light settings) on 16 vCPUs (AMD EPYC), summing to 48 s.", "Our DFT code, r²SCAN+U relaxation, 2 runs (14 atoms, 48 k-points, spin-polarised): 11 s (7 steps) and 17 s (6 steps) on 16 vCPUs (AMD EPYC).", "Our DFT code, r²SCAN+U single point with band energies, 3 runs (14 atoms, 200 k-points, spin-polarised): from 14 s (bands at 21 k-points) to 16 s (bands at 10 k-points) on 16 vCPUs (AMD EPYC), summing to 45 s.", "Together these used 48 vCPU-minutes."]}}